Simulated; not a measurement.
{"formula": "BaPd3Au9", "space_group": "C2/m", "property": "plasma frequency and Fermi velocity", "method": {"name": "r²SCAN", "program": "The DFT code and BoltzTraP2 26.3.1", "known_error": "In our tests on 28 metals, its plasma frequencies missed the measured ones by 13% in the median and were mostly too high, most of all in the magnets Fe and FeSn, at 1.7 and 2.6 times the measured."}, "notes": ["BoltzTraP2 interpolated the bands from 1845 irreducible k-points. The sums over the Fermi surface are at 300 K, without spin–orbit coupling. The plasma frequency is Drude's, unscreened. All electrons are taken to have one mean free path λ, which isn't calculated. Correlations that make electrons heavier are left out."], "structure": {"cell": {"a": 5.664, "b": 13.308, "c": 7.055, "beta": 111.63}, "sites": [["Ba", "2a", 0, 0, 0], ["Pd", "2c", 0, 0, 0.5], ["Pd", "4e", 0.25, 0.25, 0], ["Au", "2d", 0, 0.5, 0.5], ["Au", "8j", 0.1077, 0.388, 0.2205], ["Au", "8j", 0.1441, 0.1766, 0.3461]], "relaxed_in": "r²SCAN", "starting_structure": "a calculated one from the Alexandria database"}, "values": {"plasma_frequency_eV": 4.28, "rms_fermi_velocity_1e5_m_per_s": 6.39, "resistivity_times_mean_free_path_1e-16_ohm_m2": 18.6, "lowest_plasma_frequency_eV": 3.71, "highest_plasma_frequency_eV": 4.69, "resistivity_times_mean_free_path_along_best_axis_1e-16_ohm_m2": 16.2, "resistivity_times_mean_free_path_along_worst_axis_1e-16_ohm_m2": 23.1}, "ground_state": {"method": "r²SCAN", "program": "dft", "energy_above_hull_meV_per_atom": 21, "magnetic_order": "none"}, "notes_on_the_results": {"notes": ["The plasma frequency is 4.69 eV at 4° from the normal to the ab plane, 4.39 along b and 3.71 at 4° from a, with a root mean square of 4.28. On their own k-mesh, these sums have 0.33 states per eV and atom at the Fermi level.", "The resistivity times λ is 16.2 × 10⁻¹⁶ Ω m² at 7° from the normal to the ab plane, 17.7 along b and 23.1 at 7° from a, with a harmonic mean of 18.6."]}, "run_times": {"this_property": ["r²SCAN single point with band energies, 10 runs (13 atoms, 240 k-points): from 47 s (bands at 373 k-points) to 85 s (bands at 320 k-points) on 16 vCPUs (Intel Xeon), summing to 11 min.", "BoltzTraP2, band interpolation and Boltzmann transport, 4 runs (13 atoms): from 6 s (5 bands, 114 irreducible k-points) to 21 s (6 bands, 1,845 irreducible k-points) on 4 vCPUs (AMD EPYC), summing to 43 s.", "Together these used 2.9 vCPU-hours."]}}